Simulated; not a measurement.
{"formula": "Ca4Al6WO16", "space_group": "I-4", "property": "infrared spectrum", "method": {"name": "r²SCAN, from the harmonic vibrations at Γ and the Born charges", "program": "dft", "known_error": "In our tests of r²SCAN on 200 measured infrared and Raman lines of 41 crystals, half of the frequencies were within 1.6% and nine in ten within 7%, soft ones worst, but no intensity was compared with a measurement."}, "notes": ["By symmetry, the optical modes are 18A, seen in Raman spectra alone; and 20B + 20E, seen in both Raman and infrared spectra.", "Only a few kinds of bond are examined in naming a mode's motion, so it may also stretch others.", "The lines are at their harmonic, transverse frequencies. Stability away from Γ wasn't calculated. Intensities are areas, averaged over directions and for a mole of the formula as it's written. A relative one has the largest as 100, and is null where symmetry forbids the line. Brackets give the direction of the field that is absorbed. Only the main shares of the kinetic energy are given.", "The values leave out spin–orbit coupling.", "The remaining notes are on the crystal's structure and ground state.", "In a wide-gap oxide of Ti, V, Nb, Ta, Mo or W, the gap in r²SCAN is typically 0 to 15% below the measured edge of absorption, by our tests."], "caution": "Some of these results are doubtful; see the notes after them.", "structure": {"cell": {"a": 9.249, "c": 9.456}, "sites": [["Ca", "8g", 0.2137, 0.2494, 0.0164], ["Al", "2a", 0, 0, 0], ["Al", "2b", 0, 0, 0.5], ["Al", "8g", 0.0158, 0.2476, 0.7437], ["W", "2c", 0, 0.5, 0.25], ["O", "8g", 0.0153, 0.8434, 0.9024], ["O", "8g", 0.0209, 0.3448, 0.1412], ["O", "8g", 0.0688, 0.1496, 0.5942], ["O", "8g", 0.1484, 0.667, 0.7081]], "relaxed_in": "r²SCAN", "starting_structure": "a calculated one from the Alexandria database"}, "values": {"infrared_active_lines": 40, "strongest_line_cm-1": 846, "its_intensity_km_per_mol": 3250, "total_intensity_km_per_mol": 16232, "highest_polar_longitudinal_frequency_cm-1": 976, "lines": [{"frequency_cm-1": 30, "symmetry": "E (⊥ c)", "relative_intensity": 1, "raman_active": true, "kinetic_energy": "O 64%, Ca 25%"}, {"frequency_cm-1": 64, "symmetry": "E (⊥ c)", "relative_intensity": 0, "raman_active": true, "kinetic_energy": "W 38%, O 37%"}, {"frequency_cm-1": 85, "symmetry": "B (∥ c)", "relative_intensity": 1, "raman_active": true, "kinetic_energy": "W 39%, O 28%, Ca 21%"}, {"frequency_cm-1": 91, "symmetry": "A", "relative_intensity": null, "raman_active": true, "kinetic_energy": "O 61%, Ca 39%"}, {"frequency_cm-1": 99, "symmetry": "E (⊥ c)", "relative_intensity": 0, "raman_active": true, "kinetic_energy": "O 76%"}, {"frequency_cm-1": 110, "symmetry": "B (∥ c)", "relative_intensity": 4, "raman_active": true, "kinetic_energy": "O 70%"}, {"frequency_cm-1": 122, "symmetry": "A", "relative_intensity": null, "raman_active": true, "kinetic_energy": "O 54%, Ca 28%, Al 17%"}, {"frequency_cm-1": 153, "symmetry": "E (⊥ c)", "relative_intensity": 5, "raman_active": true, "kinetic_energy": "Ca 46%, O 43%"}, {"frequency_cm-1": 159, "symmetry": "B (∥ c)", "relative_intensity": 3, "raman_active": true, "kinetic_energy": "Ca 79%, O 15%"}, {"frequency_cm-1": 172, "symmetry": "A", "relative_intensity": null, "raman_active": true, "kinetic_energy": "O 82%"}, {"frequency_cm-1": 176, "symmetry": "A", "relative_intensity": null, "raman_active": true, "kinetic_energy": "Ca 84%"}, {"frequency_cm-1": 177, "symmetry": "E (⊥ c)", "relative_intensity": 5, "raman_active": true, "kinetic_energy": "O 50%, Ca 39%"}, {"frequency_cm-1": 184, "symmetry": "B (∥ c)", "relative_intensity": 0, "raman_active": true, "kinetic_energy": "Al 75%, O 25%"}, {"frequency_cm-1": 205, "symmetry": "E (⊥ c)", "relative_intensity": 1, "raman_active": true, "kinetic_energy": "O 52%, Ca 33%"}, {"frequency_cm-1": 211, "symmetry": "B (∥ c)", "relative_intensity": 1, "raman_active": true, "kinetic_energy": "Ca 87%"}, {"frequency_cm-1": 211, "symmetry": "A", "relative_intensity": null, "raman_active": true, "kinetic_energy": "O 54%, Ca 43%"}, {"frequency_cm-1": 227, "symmetry": "A", "relative_intensity": null, "raman_active": true, "kinetic_energy": "O 50%, Ca 40%"}, {"frequency_cm-1": 230, "symmetry": "B (∥ c)", "relative_intensity": 11, "raman_active": true, "kinetic_energy": "Ca 56%, O 30%"}, {"frequency_cm-1": 244, "symmetry": "E (⊥ c)", "relative_intensity": 20, "raman_active": true, "kinetic_energy": "Ca 44%, O 40%, Al 15%"}, {"frequency_cm-1": 273, "symmetry": "B (∥ c)", "relative_intensity": 0, "raman_active": true, "kinetic_energy": "O 90%"}, {"frequency_cm-1": 283, "symmetry": "A", "relative_intensity": null, "raman_active": true, "kinetic_energy": "O 62%, Al 21%, Ca 17%"}, {"frequency_cm-1": 283, "symmetry": "E (⊥ c)", "relative_intensity": 1, "raman_active": true, "kinetic_energy": "O 49%, Ca 32%, Al 19%"}, {"frequency_cm-1": 303, "symmetry": "B (∥ c)", "relative_intensity": 2, "raman_active": true, "kinetic_energy": "O 87%"}, {"frequency_cm-1": 304, "symmetry": "A", "relative_intensity": null, "raman_active": true, "kinetic_energy": "O 82%"}, {"frequency_cm-1": 306, "symmetry": "E (⊥ c)", "relative_intensity": 0, "raman_active": true, "kinetic_energy": "O 87%"}, {"frequency_cm-1": 331, "symmetry": "A", "relative_intensity": null, "raman_active": true, "kinetic_energy": "O 81%"}, {"frequency_cm-1": 342, "symmetry": "B (∥ c)", "relative_intensity": 2, "raman_active": true, "kinetic_energy": "O 93%"}, {"frequency_cm-1": 343, "symmetry": "E (⊥ c)", "relative_intensity": 11, "raman_active": true, "kinetic_energy": "O 79%"}, {"frequency_cm-1": 361, "symmetry": "B (∥ c)", "relative_intensity": 0, "raman_active": true, "kinetic_energy": "O 88%"}, {"frequency_cm-1": 386, "symmetry": "A", "relative_intensity": null, "raman_active": true, "kinetic_energy": "O 64%, Al 27%"}, {"frequency_cm-1": 387, "symmetry": "E (⊥ c)", "relative_intensity": 34, "raman_active": true, "kinetic_energy": "O 56%, Al 39%"}, {"frequency_cm-1": 388, "symmetry": "B (∥ c)", "relative_intensity": 22, "raman_active": true, "kinetic_energy": "O 61%, Al 36%"}, {"frequency_cm-1": 393, "symmetry": "E (⊥ c)", "relative_intensity": 23, "raman_active": true, "kinetic_energy": "O 51%, Al 42%"}, {"frequency_cm-1": 407, "symmetry": "B (∥ c)", "relative_intensity": 9, "raman_active": true, "kinetic_energy": "O 76%, Al 20%"}, {"frequency_cm-1": 413, "symmetry": "E (⊥ c)", "relative_intensity": 10, "raman_active": true, "kinetic_energy": "O 72%, Al 20%"}, {"frequency_cm-1": 439, "symmetry": "A", "relative_intensity": null, "raman_active": true, "kinetic_energy": "O 89%"}, {"frequency_cm-1": 452, "symmetry": "A", "relative_intensity": null, "raman_active": true, "kinetic_energy": "O 90%"}, {"frequency_cm-1": 458, "symmetry": "B (∥ c)", "relative_intensity": 0, "raman_active": true, "kinetic_energy": "O 87%"}, {"frequency_cm-1": 493, "symmetry": "A", "relative_intensity": null, "raman_active": true, "kinetic_energy": "Al 78%, O 21%"}, {"frequency_cm-1": 505, "symmetry": "B (∥ c)", "relative_intensity": 0, "raman_active": true, "kinetic_energy": "Al 70%, O 29%"}, {"frequency_cm-1": 517, "symmetry": "E (⊥ c)", "relative_intensity": 0, "raman_active": true, "kinetic_energy": "Al 55%, O 44%"}, {"frequency_cm-1": 528, "symmetry": "A", "relative_intensity": null, "raman_active": true, "kinetic_energy": "O 52%, Al 48%"}, {"frequency_cm-1": 623, "symmetry": "E (⊥ c)", "relative_intensity": 30, "raman_active": true, "kinetic_energy": "Al 75%, O 24%", "motion": "stretches Al–O"}, {"frequency_cm-1": 631, "symmetry": "B (∥ c)", "relative_intensity": 13, "raman_active": true, "kinetic_energy": "Al 76%, O 23%", "motion": "stretches Al–O"}, {"frequency_cm-1": 675, "symmetry": "B (∥ c)", "relative_intensity": 6, "raman_active": true, "kinetic_energy": "Al 73%, O 27%", "motion": "stretches Al–O"}, {"frequency_cm-1": 679, "symmetry": "E (⊥ c)", "relative_intensity": 12, "raman_active": true, "kinetic_energy": "Al 73%, O 27%", "motion": "stretches Al–O"}, {"frequency_cm-1": 811, "symmetry": "B (∥ c)", "relative_intensity": 16, "raman_active": true, "kinetic_energy": "O 73%, Al 27%", "motion": "stretches Al–O"}, {"frequency_cm-1": 846, "symmetry": "E (⊥ c)", "relative_intensity": 100, "raman_active": true, "kinetic_energy": "O 74%, Al 26%", "motion": "stretches Al–O"}, {"frequency_cm-1": 856, "symmetry": "B (∥ c)", "relative_intensity": 32, "raman_active": true, "kinetic_energy": "O 89%", "motion": "stretches W–O"}, {"frequency_cm-1": 863, "symmetry": "B (∥ c)", "relative_intensity": 30, "raman_active": true, "kinetic_energy": "O 80%, Al 20%", "motion": "stretches Al–O"}, {"frequency_cm-1": 863, "symmetry": "E (⊥ c)", "relative_intensity": 27, "raman_active": true, "kinetic_energy": "O 88%", "motion": "stretches W–O"}, {"frequency_cm-1": 879, "symmetry": "A", "relative_intensity": null, "raman_active": true, "kinetic_energy": "O 78%, Al 22%", "motion": "stretches Al–O"}, {"frequency_cm-1": 888, "symmetry": "E (⊥ c)", "relative_intensity": 45, "raman_active": true, "kinetic_energy": "O 76%, Al 24%", "motion": "stretches Al–O"}, {"frequency_cm-1": 899, "symmetry": "A", "relative_intensity": null, "raman_active": true, "kinetic_energy": "O 80%, Al 20%", "motion": "stretches Al–O"}, {"frequency_cm-1": 936, "symmetry": "B (∥ c)", "relative_intensity": 15, "raman_active": true, "kinetic_energy": "O 84%, Al 16%", "motion": "stretches Al–O"}, {"frequency_cm-1": 960, "symmetry": "A", "relative_intensity": null, "raman_active": true, "kinetic_energy": "O 90%", "motion": "stretches Al–O"}, {"frequency_cm-1": 961, "symmetry": "E (⊥ c)", "relative_intensity": 3, "raman_active": true, "kinetic_energy": "O 78%, Al 22%", "motion": "stretches Al–O"}, {"frequency_cm-1": 969, "symmetry": "A", "relative_intensity": null, "raman_active": true, "kinetic_energy": "O 95%", "motion": "stretches W–O and Al–O"}]}, "ground_state": {"method": "r²SCAN", "program": "dft", "energy_above_hull_meV_per_atom": 35, "magnetic_order": "none"}, "notes_on_the_results": {"notes": ["The Born charges, as means over directions and each element's atoms, are 2.41 for Ca, 2.50 for Al, 3.47 for W and −1.76 for O. A line's dipole needn't follow from the mean Born charges, since their principal values run from −3.02 to −0.64 for O.", "The polar mode at 30 cm⁻¹ is so soft that a small error in the forces would move it far."]}, "run_times": {"this_property": ["r²SCAN DFPT Γ-point phonons, permittivity and Born charges with their ground state (27 atoms, 3×3×3 k-mesh, further k-points of its own for the field's response): 48 s on 16 vCPUs (AMD EPYC)."]}}